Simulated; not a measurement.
{"formula": "RbTbTe2", "space_group": "R-3m", "property": "orbital make-up of the electronic states", "method": {"name": "r²SCAN+rVV10, with Löwdin's projections of the states", "program": "our DFT code", "known_error": "In our tests on 61 crystals, our DFT code and VASP agreed within 0.05 eV on a centre and 1 point on a share nine times in ten, but another choice of orbitals often changes a share by 10 to 60% of itself, and typically moves a centre by 0.1 eV, or by 0.3 for an early metal's d and 0.7 for a metal's p."}, "notes": ["Our DFT code projects the states on free atoms' orbitals, made orthogonal by Löwdin's method, and our own script averages over energy, so counts and shares are approximate.", "A shell's centre is the mean energy of the middle 80% of its filled states, over all its element's atoms, and its marks are the means around their 10% and 90% points. Its count includes its share of the bonds, so a formally empty shell has one too.", "Energies are from the valence-band top, and states are counted down to −17 eV. A shell may have gaps between its marks, so its centre is a mean and needn't be a level. Weight in a distant band can pull a mark far out, and the centre too.", "The shares of the highest filled and the lowest empty state are means over any states that are degenerate with them. Those within 0.3 eV can differ, since a flatter band nearby can outweigh that state.", "The rest of the states lies in shells that aren't named, such as most elements' outer s, or in no orbital, as between the atoms. Most metals' empty p shells aren't projected on, so their neighbours' counts and shares take in part of that weight.", "The d shell of Tb is wide enough to take in part of the neighbours' states, so its weight in the filled states can be too high.", "These states are calculated without spin–orbit coupling, which would split Rb 4p and Te 5p.", "The remaining notes are on the crystal's structure and ground state.", "Tb is calculated as trivalent, with its 4f electrons held in the core, so their moment and levels are left out. Its PAW file is pslibrary's, regenerated with an added f projector that was set by agreement with VASP.", "The gap in r²SCAN+rVV10 is typically 20 to 30% too narrow, by our tests.", "With spin–orbit coupling a gap in r²SCAN+rVV10 is usually too narrow, so it needn't be nearer the real one than the gap without.", "The ground state's values with spin–orbit coupling are our DFT code's without it, plus the changes that VASP finds in r²SCAN, since our DFT code can't add it with our PAW files that hold 4f electrons in the core."], "caution": "The crystal's structure or ground state is in some doubt; see the notes after the results.", "values": {"filled_shells": {"Rb 4p": {"electrons_per_atom": 6.0, "centre_eV": -11.19, "lower_mark_eV": -11.4, "upper_mark_eV": -10.7}, "Tb 5d": {"electrons_per_atom": 1.8, "centre_eV": null, "lower_mark_eV": null, "upper_mark_eV": -1.2}, "Te 5s": {"electrons_per_atom": 1.7, "centre_eV": -10.06, "lower_mark_eV": -10.9, "upper_mark_eV": -9.7}, "Te 5p": {"electrons_per_atom": 4.8, "centre_eV": -1.68, "lower_mark_eV": -2.8, "upper_mark_eV": -0.7}}, "shares_within_0.3_eV_of_the_valence_band_top_percent": {"Te 5p": 94, "Tb 5d": 4, "the rest": 2}, "shares_within_0.3_eV_of_the_conduction_band_bottom_percent": {"Tb 5d": 76, "Te 5p": 7, "the rest": 16}, "shares_of_the_highest_filled_state_percent": {"Te 5p": 99, "the rest": 1}, "shares_of_the_lowest_empty_state_percent": {"Tb 5d": 77, "Te 5p": 6, "the rest": 17}}, "structure": {"cell": {"a": 4.493, "c": 25.31}, "sites": [["Rb", "3a", 0, 0, 0], ["Tb", "3b", 0, 0, 0.5], ["Te", "6c", 0, 0, 0.2342]], "relaxed_in": "r²SCAN+rVV10", "starting_structure": "a calculated one, made by putting other elements into a structure from the Materials Project or the Crystallography Open Database and relaxing it with the learned potential PET-OMat"}, "ground_state": {"method": "r²SCAN+rVV10", "program": "our DFT code", "energy_above_hull_meV_per_atom": 0, "magnetic_order_without_4f_moments": "none"}, "notes_on_the_results": {"notes": ["Part of Tb 5d lies far down, among the s bands, which pull its lower mark down to −8.6 eV, and can pull its centre too, which comes out at −2.42 eV, so neither is given as a value.", "The highest energy at which Rb 4p holds most of the states is −11.04 eV, and the next band begins 0.20 eV above that.", "The remaining notes are on the crystal's structure and ground state.", "The ground state's band edges weren't searched for again with spin–orbit coupling, so its gap with that may be too wide."]}, "run_times": {"this_property": ["Our DFT code, r²SCAN+rVV10 single point with density of states (4 atoms, 7×7×7 k-mesh, 15×15×15 k-mesh for the density of states): 15 s on 16 vCPUs (Intel Xeon)."]}}